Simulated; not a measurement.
{"formula": "NaZnP", "space_group": "P4/nmm", "property": "lattice thermal conductivity", "of": {"temperature_K": 300}, "method": {"name": "the phonons' Boltzmann equation with three-phonon, four-phonon and isotope scattering, and wave-like tunnelling between branches, on forces from r²SCAN", "program": "The DFT code, phono3py 4.13 and FourPhonon 1.3, with our own scripts for the force constants", "known_error": "In our test of r²SCAN near 300 K on 44 crystals that are bonded in three dimensions, it lay typically 13% above single crystals' measured values and 50% above polycrystals', and one in ten was off by a factor of 2."}, "notes": ["The crystal is taken as perfectly ordered, and any mixing of its elements on one kind of site, as in a solid solution, would usually lower the conductivity, and greatly if their masses differ widely.", "The conductivity is a mean over directions, for the perfect lattice as it is at 0 K, whether or not that survives to this temperature.", "The force constants were fitted to the forces in 108 randomly displaced supercells, with Born charges found by perturbation theory with r²SCAN.", "The strongest bonds set the cubic forces' share, which says little of a loosely held atom.", "The carriers' medians are weighted by the heat that each mode carries, and that of the free path needn't be the product of the other two. These medians follow whichever modes still carry the heat, so more scattering can raise them.", "Branches are counted from the lowest at each wavevector.", "The phonons' mesh has 2,025 wavevectors, and a listed mode's share of the heat is that of all its equivalent wavevectors together. The modes nearest Γ also stand for the longer waves that the mesh misses, so their shares, and those of the lowest frequencies, depend on the mesh.", "Tunnelling between branches is in the conductivity, and is left out of the shares of the heat and of the medians.", "Wavevectors q are in the reciprocal axes of the conventional cell.", "The remaining notes are on the crystal's structure and ground state.", "A real form can lie above another if it is made at high pressure or temperature. DFT can also misrank two forms, as r²SCAN puts rutile above anatase, and hcp Co above bcc.", "The gap in r²SCAN is typically 20 to 30% too narrow, by our tests."], "caution": "The crystal's structure or ground state is in some doubt; see the notes after the results.", "values": {"conductivity_W_per_m_K": 3.1, "conductivity_by_axis_W_per_m_K": {"a": 3.6, "b": 3.6, "c": 2.2}, "isotopically_pure_conductivity_W_per_m_K": 3.2, "conductivity_in_100_nm_grains_W_per_m_K": 2.4, "conductivity_by_axis_within_one_100_nm_grain_W_per_m_K": {"a": 2.9, "b": 2.9, "c": 1.6}, "frequency_below_which_heat_is_carried_in_100_nm_grains_cm-1": {"50%": 71, "90%": 167}, "percent_of_heat_by_the_lowest_three_branches_in_100_nm_grains": 75, "lattice_thermal_diffusivity_mm2_per_s": 1.5, "isochoric_heat_capacity_MJ_per_m3_K": 2.08, "heat_carriers": {"median_free_path_nm": 18, "median_speed_km_per_s": 2.5, "median_lifetime_ps": 6.3, "percent_of_heat_capacity_that_carries_half_the_heat": 1.6}, "frequency_below_which_heat_is_carried_cm-1": {"50%": 62, "90%": 147}, "percent_of_heat_by_frequency_cm-1": {"0 to 20": 7, "20 to 40": 23, "40 to 60": 18, "60 to 80": 19, "80 to 100": 12, "100 to 120": 6, "120 to 140": 4, "140 to 160": 3, "160 to 180": 1, "180 to 200": 3, "over 200": 4}, "percent_of_heat_by_branch": {"1": 23, "2": 29, "3": 29, "4": 3, "5": 2, "6": 1, "7 to 18": 14}, "modes_that_carry_the_most_heat": [{"branch": 3, "at": "q = (1/15, 0, 0)", "equivalent_wavevectors": 4, "frequency_cm-1": 30, "speed_km_per_s": 5.4, "lifetime_ps": 22, "percent_of_heat": 3.0}, {"branch": 2, "at": "q = (1/15, 0, 1/9)", "equivalent_wavevectors": 8, "frequency_cm-1": 24, "speed_km_per_s": 3.0, "lifetime_ps": 42, "percent_of_heat": 2.9}, {"branch": 2, "at": "q = (1/15, 0, 0)", "equivalent_wavevectors": 4, "frequency_cm-1": 15, "speed_km_per_s": 2.8, "lifetime_ps": 77, "percent_of_heat": 2.8}, {"branch": 3, "at": "q = (1/15, 0, 1/9)", "equivalent_wavevectors": 8, "frequency_cm-1": 38, "speed_km_per_s": 4.8, "lifetime_ps": 14, "percent_of_heat": 2.5}, {"branch": 3, "at": "q = (0, 0, 1/9)", "equivalent_wavevectors": 2, "frequency_cm-1": 25, "speed_km_per_s": 4.6, "lifetime_ps": 45, "percent_of_heat": 2.1}, {"branch": 3, "at": "q = (1/15, 1/15, 1/9)", "equivalent_wavevectors": 8, "frequency_cm-1": 45, "speed_km_per_s": 4.4, "lifetime_ps": 13, "percent_of_heat": 1.8}, {"branch": 3, "at": "q = (2/15, 1/15, 1/9)", "equivalent_wavevectors": 16, "frequency_cm-1": 65, "speed_km_per_s": 4.4, "lifetime_ps": 7.7, "percent_of_heat": 1.7}, {"branch": 3, "at": "q = (1/15, 1/15, 0)", "equivalent_wavevectors": 4, "frequency_cm-1": 39, "speed_km_per_s": 4.8, "lifetime_ps": 17, "percent_of_heat": 1.5}], "heat_capacity_weighted_anharmonic_linewidth_percent_of_frequency": 3.2, "cubic_forces_at_classical_thermal_displacements_percent_of_harmonic": 22, "four_phonon_percent_of_heat_carrying_phonons_scattering": 8, "tunnelling_percent_of_conductivity": 5}, "structure": {"origin_choice": 2, "cell": {"a": 4.03, "c": 6.864}, "sites": [["Na", "2c", 0.25, 0.25, 0.3552], ["Zn", "2a", 0.75, 0.25, 0], ["P", "2c", 0.25, 0.25, 0.7886]], "relaxed_in": "r²SCAN", "starting_structure": "a calculated one from the Materials Project"}, "ground_state": {"method": "r²SCAN", "program": "dft", "energy_above_hull_meV_per_atom": 21, "magnetic_order": "none"}, "notes_on_the_results": {"notes": ["The conductivity would be 9% higher without four-phonon scattering, and unchanged in the relaxation-time approximation.", "Our own correction for the longest sound waves, which phono3py's mesh samples poorly, gives 9% of the conductivity.", "The grains' walls are taken to scatter every phonon. The conductivity in grains includes 0.17 W/(m K) of tunnelling, which was calculated again with the walls' scattering added to the modes' widths. The values by axis within one grain include tunnelling.", "Tunnelling isn't calculated again for the mean values without four-phonon scattering and with one isotope of each element, but is held at 0.17 W/(m K).", "By the fitted force constants, the lowest optical mode at Γ is 115 cm⁻¹, moving the atoms mostly perpendicular to c, with 51% of its kinetic energy on Zn, 34% on P and 15% on Na; and the lowest mode of the waves that double the cell, at Z, is 44 cm⁻¹, moving the atoms mostly perpendicular to c, with 70% of its kinetic energy on Zn and 23% on P. A mode can be low because its atoms are heavy, so these shares needn't show which atom is held most loosely.", "A separate calculation of its harmonic spectrum, by frozen waves, found no imaginary mode at its own wavevectors.", "The remaining notes are on the crystal's structure and ground state.", "The crystal lies 21 meV per atom above another structure of this formula, one built by analogy with a form of KZnP, in space group P6_3/mmc."]}, "run_times": {"this_property": ["Drawing of randomly displaced supercells: 1 s on 4 vCPUs (Intel Xeon).", "r²SCAN single point, 110 runs: from 5 s (24 atoms, 2×2×2 k-mesh) to 18 s (30 atoms, 12 k-points) on 4 vCPUs (AMD EPYC), summing to 19 min.", "r²SCAN single point, 2 runs (30 atoms, 3×3×3 k-mesh): 10 s each on 16 vCPUs (AMD EPYC).", "r²SCAN DFPT permittivity and Born charges with their ground state (6 atoms, 192 k-points, 1,352-point k-mesh for the density and further k-points of its own for the field's response): 76 s on 4 vCPUs (AMD EPYC).", "phono3py and FourPhonon, phonon Boltzmann transport with three-phonon scattering and randomly sampled four-phonon processes, after a fit of force constants to given forces (6 atoms, 2,025 three-phonon q-points): 2.9 min on 16 vCPUs (AMD EPYC).", "Together these used 2.2 vCPU-hours."]}}